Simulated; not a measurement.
{"formula": "CaLa2Se3", "space_group": "P-3m1", "property": "surface energy and work function", "of": {"face": "(1 0 -1 0)", "termination": "half a plane of CaSe, with LaSe at 1.23 Å beneath it as cut"}, "method": {"name": "r²SCAN+rVV10 on a slab", "program": "dft", "known_error": "In our r²SCAN tests, work functions were 0.2 eV too low on average and up to 0.7 (37 faces of 16 crystals), and five elements' mean surface energies within 21% of measurement; compounds' are untested."}, "notes": ["The surface stress is rough: in our test on one face of a metal, it went from 0.8 to 1.9 N/m with the mesh and the thickness.", "The cut leaves half of one plane on each side, and a face that ends in a whole plane can have very different values.", "The cut breaks 11.2 La–Se (2.99 to 3.10 Å) and 6.7 Ca–Se (2.96 Å) bonds per nm², for the two new faces together.", "The slab is bare and stoichiometric. A learned potential (PET-OMat) chose its cut and starting positions, from which r²SCAN+rVV10 relaxed it. A reconstruction may have been missed, and no other thickness was tried."], "structure": {"cell": {"a": 4.256, "c": 10.479}, "sites": [["Ca", "1a", 0, 0, 0], ["La", "2d", "1/3", "2/3", 0.3378], ["Se", "1b", 0, 0, 0.5], ["Se", "2d", "1/3", "2/3", 0.8422]], "relaxed_in": "r²SCAN+rVV10", "starting_structure": "a calculated one from the Open Quantum Materials Database", "slab": {"atoms": 48, "thickness_A": 14.7, "surface_cell": {"a": 8.51, "b": 10.48, "gamma": 90.0}}}, "values": {"surface_energy_J_per_m2": 1.14, "work_function_eV": 3.28, "tensile_surface_stress_averaged_over_directions_N_per_m": 0.5, "outer_atoms_move_out_from_slab_middle_A": {"Ca": -0.3, "Se": 0.0}}, "ground_state": {"method": "r²SCAN+rVV10", "program": "dft", "energy_above_hull_meV_per_atom": 22, "magnetic_order": "none"}, "notes_on_the_results": {"notes": ["Another cut of this face gives 1.14 J/m²."]}, "run_times": {"this_property": ["The learned potential PET-OMat, first guess at the structure, which DFT may not use (6 atoms): 8 s on 4 vCPUs (AMD EPYC).", "The learned potential PET-OMat, screening and relaxations of candidate slabs, 3 runs (at most 112 atoms): from 18 s (1 face) to 2.8 min (14 faces) on 16 vCPUs, summing to 3.5 min.", "r²SCAN+rVV10 relaxation in a fixed cell, 4 runs (cell with vacuum): from 18 s (12 atoms, 45 k-points, 4 steps) to 2.1 min (48 atoms, 20 k-points, 6 steps) on 16 vCPUs (AMD EPYC), summing to 4.1 min.", "r²SCAN+rVV10 single point, 8 runs: from 22 s (12 atoms, 728 k-points) to 1.9 min (48 atoms, 42 k-points, cell with vacuum) on 16 vCPUs, summing to 6.0 min.", "Together these used 3.6 vCPU-hours.", "These runs were for 4 cuts of its faces together."]}}